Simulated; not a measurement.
{"formula": "LaTmO3", "space_group": "Pnma", "property": "point defect", "of": {"defect": "Cl on O's site", "site": ["O", "4c", 0.4485, 0.25, 0.6212]}, "method": {"name": "HSE06 supercell at one k-point, with the atoms held where r²SCAN left them after a search in PBEsol, and corrected for its size", "program": "VASP 6.6.1, with our DFT code for the band gap and the permittivities, and pydefect 0.10.1 for the correction"}, "notes": ["Charges from +1 to −1 were calculated, in a supercell of 80 atoms whose images lie 11.7 Å apart. There, at one mean-value k-point, away from Γ, VASP relaxed twelve defect structures with PBEsol, and then, with r²SCAN, the best at each charge that the defect held. A relaxation stops, often at its first step in the second functional, once it is predicted to gain under 4 meV more in the first or 8 meV in the second, and that gain is counted. One that runs out of steps may have up to 50 meV left. The size correction (after Kumagai and Oba) uses a static permittivity of 27 to 38 by axis. Of two sites it is on the one that is lowest at a charge of +1, by 0.13 eV in PBEsol. Its other charges were started only there, and on another site its levels may differ.", "Only the nearest neighbours are listed, so longer bonds may be left out.", "The remaining notes are on the crystal's structure and ground state.", "Tm is calculated as trivalent, with its 4f electrons held in the core, so their moment and levels are left out. Its PAW file is pslibrary's, regenerated with an added f projector that was set by agreement with VASP.", "Tm's empty 4f level may really lie below the conduction band, and narrow the gap.", "The gap in r²SCAN is usually too narrow, unless a real 4f level lies inside it."], "caution": "Some of these results are doubtful; see the notes after them.", "structure": {"cell": {"a": 6.017, "b": 8.394, "c": 5.828}, "sites": [["La", "4c", 0.0487, 0.25, 0.4854], ["Tm", "4a", 0, 0, 0], ["O", "4c", 0.4485, 0.25, 0.6212], ["O", "8d", 0.196, 0.5645, 0.6944]], "relaxed_in": "r²SCAN", "starting_structure": "a calculated one from the Materials Project"}, "values": {"host_band_gap_eV": 6.45, "stable_charges": null, "transition_levels": [{"charges": "+1/0", "above_valence_band_eV": null, "below_conduction_band_eV": null}]}, "ground_state": {"method": "r²SCAN", "program": "our DFT code", "energy_above_hull_meV_per_atom": 0, "magnetic_order_without_4f_moments": "none"}, "notes_on_the_results": {"notes": ["VASP then ran HSE06 on two of the defect's structures and on the perfect cell, with the atoms held. Those are the states that were stable in r²SCAN or might become so, and the hybrid hasn't tested any other charge. The valence-band top is the perfect cell's highest level, moved by r²SCAN's step from its k-point to the true top, and the gap of 6.4 eV is HSE06's by our DFT code. The 4f electrons of Tm are held in the core, so any band edge, level or trapping that they would bring is left out.", "The study in r²SCAN has these doubts. At a charge of 0 the electron settles on La, whose empty 4f levels r²SCAN puts too low, so that charge's energy and levels aren't settled. The hybrid ran only on its structures, so a level beside a charge of 0 isn't settled here either.", "As the Fermi level rises through the gap, the defect's charge seems to go from +1 to 0. (+1/0) isn't settled: at a charge of 0, the study in r²SCAN, with self-interaction taken out, traps its electron, and the hybrid binds it less than that study does, and by under 0.6 eV if at all, on a structure from that study. It isn't known whether the defect can turn negative.", "Counting from the valence-band top, the study from r²SCAN's energies, in the same gap, has (+1/0) at 5.62 eV. That study's energy at a charge of 0 isn't plain r²SCAN's, whose self-interaction tends to spread a carrier. The trapped electron's energy is taken from its orbital, as calculated in the same structure without that carrier. Not all of that study's levels are settled.", "At a charge of +1, it has 2 Tm at 2.56 Å and 2 La at 2.72 to 2.90 Å, where O had 2 Tm at 2.24 Å and 2 La at 2.37 to 2.53 Å.", "With self-interaction taken out, the study in r²SCAN traps an electron 0.83 eV from the conduction-band bottom, at a charge of 0. Methods can differ by half an eV or more on such a carrier, even on one structure.", "Much of the conduction-band bottom lies on La, whose 4f levels r²SCAN misplaces, so the defect's levels are less sure than usual. At a charge of −1 the extra electrons spread widely from each of the search's usual starting structures that settled in PBEsol, whose conduction band lies too low. So four distorted starting structures were relaxed again at a k-point where that band lies 0.07 eV higher. None gave a settled structure with those electrons localised in the gap. A DX centre isn't ruled out.", "These further numbers aren't settled. A state at a charge of 0 isn't counted, since a carrier is bound less than in r²SCAN with its self-interaction taken out. If it is counted, then by HSE06's own states, at +1 and 0, (+1/0) lies 0.07 eV below the conduction-band bottom.", "No starting structure put a second electron into the first one's distortion, so a state with two may lie lower than any here, which would deepen its level or add one.", "HSE06 often makes so wide a gap too narrow, by a few tenths of an eV or, in the widest, by over 2 eV, so levels may lie further from one edge or both than is given, and one just inside the true gap may be missed.", "The remaining notes are on the crystal's structure and ground state.", "Learned potentials relaxed some other structures of this formula and put them higher, and DFT didn't calculate them, so one may still be lower."], "on_the_method": {"known_error": "Twenty donors' levels were 0.13 eV from measured ones on average, but the eight deeper than 0.1 eV were 0.3 off and the worst 1.2."}}, "run_times": {"this_property": ["Our DFT code, r²SCAN single point (20 atoms, 36 k-points): 16 s on 4 vCPUs (Intel Xeon Platinum 8259CL).", "Our DFT code, HSE06 single point with band energies (20 atoms, 24 k-points, bands at 2 k-points): 2.2 min on 16 vCPUs (Intel Xeon).", "Our DFT code, r²SCAN single point with band energies (20 atoms, 64 k-points, bands at 4 k-points): 24 s on 4 vCPUs (Intel Xeon 6975P-C).", "Our DFT code, r²SCAN DFPT Γ-point phonons, permittivity and Born charges with their ground state (20 atoms, 36 k-points, 144-point k-mesh for the field's response in a reduced basis): 3.9 min on 16 vCPUs (AMD EPYC).", "pydefect, finite-size charge corrections, 19 runs: 1 to 3 s each on 4 vCPUs (AMD EPYC), summing to 49 s.", "Its runs, timed or not, include those on the perfect crystal, and the semilocal search for the defect's structures."]}}